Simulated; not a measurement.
{"formula": "Nb2Rh2GaBi", "space_group": "I-42d", "property": "orbital make-up of the electronic states", "method": {"name": "r²SCAN, with Löwdin's projections of the states", "program": "our DFT code", "known_error": "In our tests on 61 crystals, our DFT code and VASP agreed within 0.05 eV on a centre and 1 point on a share nine times in ten, but another choice of orbitals often changes a share by 10 to 60% of itself, and typically moves a centre by 0.1 eV, or by 0.3 for an early metal's d and 0.7 for a metal's p."}, "notes": ["Our DFT code projects the states on free atoms' orbitals, made orthogonal by Löwdin's method, and our own script averages over energy, so counts and shares are approximate.", "A shell's centre is the mean energy of the middle 80% of its filled states, over all its element's atoms, and its marks are the means around their 10% and 90% points. Its count includes its share of the bonds, so a formally empty shell has one too.", "Energies are from the valence-band top, and states are counted down to −12 eV, or −17 for Nb 4d, Ga 4s, Ga 4p, Bi 6s and Bi 6p. A shell may have gaps between its marks, so its centre is a mean and needn't be a level. Weight in a distant band can pull a mark far out, and the centre too.", "The shares of the highest filled and the lowest empty state are means over any states that are degenerate with them. Those within 0.3 eV can differ, since a flatter band nearby can outweigh that state.", "The rest of the states lies in shells that aren't named, such as most elements' outer s, or in no orbital, as between the atoms. Most metals' empty p shells aren't projected on, so their neighbours' counts and shares take in part of that weight.", "These states are calculated without spin–orbit coupling, which would split Bi 6p.", "The remaining notes are on the crystal's structure and ground state.", "In an intermetallic compound, boride, carbide or silicide of a transition metal, the gap in r²SCAN can be too wide as well as too narrow."], "values": {"filled_shells": {"Nb 4d": {"electrons_per_atom": 4.1, "centre_eV": -2.04, "lower_mark_eV": -4.9, "upper_mark_eV": -0.4}, "Rh 4d": {"electrons_per_atom": 8.2, "centre_eV": -2.98, "lower_mark_eV": -4.5, "upper_mark_eV": -1.6}, "Ga 4s": {"electrons_per_atom": 1.2, "centre_eV": -6.33, "lower_mark_eV": -7.2, "upper_mark_eV": -2.3}, "Ga 4p": {"electrons_per_atom": 2.3, "centre_eV": -2.09, "lower_mark_eV": -4.4, "upper_mark_eV": -0.3}, "Bi 6s": {"electrons_per_atom": 1.6, "centre_eV": -11.76, "lower_mark_eV": -12.1, "upper_mark_eV": -7.6}, "Bi 6p": {"electrons_per_atom": 3.4, "centre_eV": -3.47, "lower_mark_eV": -5.1, "upper_mark_eV": -0.8}}, "shares_within_0.3_eV_of_the_valence_band_top_percent": {"Nb 4d": 44, "Ga 4p": 26, "Rh 4d": 19, "Bi 6p": 6, "the rest": 5}, "shares_within_0.3_eV_of_the_conduction_band_bottom_percent": {"Nb 4d": 89, "Rh 4d": 3, "Bi 6p": 3, "Ga 4p": 2, "the rest": 3}, "shares_of_the_highest_filled_state_percent": {"Ga 4p": 52, "Rh 4d": 17, "Bi 6p": 14, "Nb 4d": 12, "the rest": 5}, "shares_of_the_lowest_empty_state_percent": {"Nb 4d": 97, "the rest": 3}}, "structure": {"cell": {"a": 6.135, "c": 12.218}, "sites": [["Nb", "8c", 0, 0, 0.2425], ["Rh", "8d", 0.2362, 0.25, 0.125], ["Ga", "4a", 0, 0, 0], ["Bi", "4b", 0, 0, 0.5]], "relaxed_in": "r²SCAN", "starting_structure": "a calculated one from the Open Quantum Materials Database"}, "ground_state": {"method": "r²SCAN", "program": "our DFT code", "energy_above_hull_meV_per_atom": 49, "magnetic_order": "none"}, "run_times": {"this_property": ["Our DFT code, r²SCAN single point with density of states (12 atoms, 6×6×6 k-mesh, 10×10×10 k-mesh for the density of states): 34 s on 16 vCPUs (AMD EPYC)."]}}